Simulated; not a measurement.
{"formula": "Ca2TeO5", "space_group": "C2/c", "property": "electric field gradients and quadrupole couplings", "method": {"name": "r²SCAN", "program": "dft", "known_error": "In our tests on 74 crystals, 83 quadrupole couplings of various elements lay typically 10% from the measured ones, and within 25% four times in five, though small ones can be far off."}, "notes": ["The gradients are for atoms at rest. Vzz is the tensor's principal value of largest size. A coupling is the size of eQVzz/h, for the isotope's tabulated quadrupole moment Q (Stone, IAEA, INDC(NDS)-0833, 2021). A site's number counts its element's sites in the structure's order.", "Spin–orbit coupling is left out, which can move the gradients at and beside Te. In our tests it moved some heavy elements' by next to nothing, and Bi's in Bi₂Se₃ by over half.", "The remaining notes are on the crystal's structure and ground state.", "The gap in r²SCAN is typically 20 to 30% too narrow, by our tests."], "structure": {"cell": {"a": 11.067, "b": 5.427, "c": 7.504, "beta": 109.69}, "sites": [["Ca", "8f", 0.173, 0.4729, 0.3352], ["Te", "4a", 0, 0, 0], ["O", "4e", 0, 0.1249, 0.25], ["O", "8f", 0.1311, 0.2331, 0.0279], ["O", "8f", 0.1338, 0.2392, 0.6007]], "relaxed_in": "r²SCAN", "starting_structure": "a calculated one from the Alexandria database"}, "values": {"sites": {"Ca": {"Vzz_1e21_V_per_m2": 2.77, "asymmetry": 0.51, "isotope": "43Ca", "quadrupole_coupling_size_MHz": 2.73, "highest_NQR_line_MHz": 0.57}, "Te": {"Vzz_1e21_V_per_m2": 23.3, "asymmetry": 0.51}, "O1": {"Vzz_1e21_V_per_m2": 11.1, "asymmetry": 0.76, "Vzz_axis": "along c", "isotope": "17O", "quadrupole_coupling_size_MHz": 6.84, "highest_NQR_line_MHz": 1.88}, "O2": {"Vzz_1e21_V_per_m2": 12.1, "asymmetry": 0.14, "Vzz_axis": "towards a neighbouring Te", "isotope": "17O", "quadrupole_coupling_size_MHz": 7.48, "highest_NQR_line_MHz": 2.24}, "O3": {"Vzz_1e21_V_per_m2": 11.3, "asymmetry": 0.17, "Vzz_axis": "towards a neighbouring Te", "isotope": "17O", "quadrupole_coupling_size_MHz": 7.02, "highest_NQR_line_MHz": 2.09}}}, "ground_state": {"method": "r²SCAN", "program": "dft", "energy_above_hull_meV_per_atom": 8, "magnetic_order": "none"}, "notes_on_the_results": {"notes": ["By Löwdin's projections, O1's p orbital along the axis of Vzz holds 1.50 electrons, and the two across it 1.80 each on average; O2's p orbital along the axis of Vzz holds 1.48 electrons, and the two across it 1.80 each on average; O3's p orbital along the axis of Vzz holds 1.50 electrons, and the two across it 1.79 each on average. These counts move charge from anions to cations, so they compare only between sites with like neighbours, and to about 0.03 electron. In our tests such counts followed large changes of a gradient, but not always those of about 10%.", "The remaining notes are on the crystal's structure and ground state.", "Another structure of this formula, one built by analogy with a form of Ca₂UO₅, in space group P2_1/c, lies 6 meV per atom below the crystal."]}, "run_times": {"this_property": ["r²SCAN single point with electric field gradients (16 atoms, 200 k-points): 7 s on 16 vCPUs (AMD EPYC).", "r²SCAN single point (16 atoms, 200 k-points): 9 s on 16 vCPUs (AMD EPYC).", "Together these used 4.3 vCPU-minutes."]}}